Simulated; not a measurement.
{"material": "Lu on 4H-SiC(0001)", "family": "contacts to silicon carbide", "design": {"semiconductor": "4H-SiC", "face": "(0001)", "contact": "Lu"}, "name": "Lu on 4H-SiC(0001)", "semiconductor": "4H-SiC", "semiconductor_face": "(0001)", "contact": "Lu", "contact_structure": "hcp", "contact_space_group": "P6_3/mmc", "spin": "none, so any magnetic order is left out", "terminating_element": null, "segregated_element": null, "method": "Periodic cells of alternating semiconductor and contact, each with two interfaces and its own orientation of the contact, which takes the strain. The learned potential PET-MAD chose each cell's endings and arrangement. Our DFT code then relaxed all but the semiconductor's middle in r²SCAN (PAW, 480 eV). A barrier joins r²SCAN's Fermi level to the bulk's HSE06 band edges through the electrostatic potential in that middle, with spin–orbit coupling in the valence edge. It is the named face's, and the interface energy is the mean of that face's and the opposite one's. The interface energy is against the bulk semiconductor and the strained contact, whose strain energy is the learned potential's, at the chemical potentials given, which are in the middle of any range that is left free, and against the pure element for any added atoms. That with no reservoir has each cell at the potentials that favour it least, of those that the two crystals allow. A relaxation has settled once its forces are under 0.12 eV/Å and the next step promises under 0.03 eV, or once they are under 0.35 eV/Å and two steps have gained under 0.03 eV.", "check_against_measurements": {"summary": "This method failed its comparison with measurements on such contacts. Against 8 published barriers of cleanly laid or reacted contacts on bare 6H-SiC, it was 0.39 eV off (root mean square), and 0.18 eV too high on average. Seven more, on oxygen-covered 3C-SiC, were 0.71 eV too low. Over all 15, the difference between two contacts was 0.51 eV off, which is worse than the 0.41 eV of predicting none, and had the right sign in only 12 of 23 pairs that differ by 0.2 eV or more. Most compounds, and interface energies, are unchecked. The calculated gaps are 0.11 to 0.14 eV under the measured ones in Hara's thesis (Kyoto University). So these values are this method's, and aren't known to be a real contact's.", "properties": {}}, "known_limit": "Where our DFT code holds a lanthanide's 4f shell in the core, it uses pslibrary's PAW files with an added f projector. That projector was set by agreement with VASP, so a repeat in VASP isn't wholly independent.", "notes": ["with one cell, the barrier is that of the arrangement found, and another search could give a different one", "on this polar face the barrier is rough, as the potential's slope in the semiconductor's middle is followed in a straight line to the face", "the 4f electrons of Lu are held in the core, as for a trivalent atom", "every interface is clean and at 0 K; the search lets the outer 3 to 4 Å of each crystal mix, which for a reactive metal can take up most or all of the contact, as that may be only 11 Å thick", "the search is short and can miss the lowest arrangement, and the barriers have no image lowering or band bending", "the k-mesh is shifted to leave out the zone's centre, so states at a band's very edge aren't sampled; a negative barrier means that the Fermi level lies in the band, and its size is rough", "VASP supplied the band edges' small steps from the k-mesh to the true extrema, and the spin–orbit shift", "the search could add or remove outer atoms, so the element that meets the contact needn't be the one that usually ends this face"], "electron_barrier_eV": 1.34, "hole_barrier_eV": 1.8, "hse06_band_gap_eV": 3.14, "interface_energy_J_per_m2": 0.43, "interface_energy_with_no_reservoir_J_per_m2": 0.43, "values_are": "means over the cells", "cells_without_a_result": 0, "barrier_standard_error_eV": 0.27, "barrier_standard_error_is": "from the 0.27 eV by which such a contact's cells usually scatter", "chemical_potentials_against_the_elements_eV": {"Si": -0.36, "C": -0.36, "Lu": 0.0}, "cells": [{"contact_face": "(0001)", "contact_strains_percent": [0.9, 0.9], "area_angstrom2": 32.8, "formula": "C33Lu21Si33", "electron_barrier_eV": 1.34, "hole_barrier_eV": 1.8, "interface_energy_J_per_m2": 0.43, "rough_electron_barrier_at_the_opposite_face_eV": 1.45, "k_mesh": [6, 6, 1], "largest_force_eV_per_angstrom": 0.114, "relaxation_settled": true, "thickest_mixed_layer_angstrom": 0.0, "contact_atoms": 21, "contact_atoms_over_3.6_angstrom_from_the_semiconductors": 14, "structure_from_the_learned_potential": {"lattice_angstrom": [[6.152, 0.0, 0.0], [-3.076, 5.327, 0.0], [-1.098, 0.469, 39.256]], "species": ["Lu", "Lu", "Lu", "Lu", "Lu", "Lu", "C", "C", "C", "C", "Si", "Si", "Si", "Si", "C", "C", "C", "C", "Si", "Si", "Si", "Si", "C", "C", "C", "C", "Si", "Si", "Si", "Si", "C", "C", "C", "C", "Si", "Si", "Si", "Si", "C", "C", "C", "C", "Si", "Si", "Si", "Si", "C", "C", "C", "C", "Si", "Si", "Si", "Si", "C", "C", "C", "C", "Si", "Si", "Si", "Si", "C", "C", "C", "C", "Si", "Si", "Si", "Si", "C", "Si", "Lu", "Lu", "Lu", "Lu", "Lu", "Lu", "Lu", "Lu", "Lu", "Lu", "Lu", "Lu", "Lu", "Lu", "Lu"], "cartesian_positions_angstrom": [[1.085, 1.894, -15.197], [-1.957, 3.518, -15.182], [0.964, 5.338, -15.186], [0.015, 0.015, -12.653], [3.077, 1.784, -12.422], [0.003, 3.557, -12.139], [4.606, 2.656, -10.447], [3.071, 0.006, -10.448], [1.544, 2.659, -10.447], [-3.078, 5.326, -10.353], [-1.563, 4.448, -9.785], [-0.001, 1.751, -9.784], [1.558, 4.452, -9.785], [3.074, 1.773, -9.72], [-1.533, 4.434, -7.881], [-0.001, 1.781, -7.88], [1.53, 4.434, -7.881], [3.075, 1.774, -7.852], [4.62, 0.882, -7.244], [-0.001, 3.55, -7.246], [3.075, 3.558, -7.244], [1.53, 0.882, -7.244], [0.0, 3.551, -5.349], [1.537, 0.886, -5.35], [3.076, 3.552, -5.349], [4.615, 0.886, -5.35], [1.537, 4.438, -4.725], [3.076, 1.775, -4.727], [-1.537, 4.438, -4.725], [0.0, 1.775, -4.725], [1.538, 4.44, -2.836], [3.076, 1.776, -2.836], [-1.538, 4.44, -2.836], [0.0, 1.776, -2.836], [0.0, 0.0, -2.205], [-1.538, 2.664, -2.205], [3.076, 0.0, -2.205], [1.538, 2.664, -2.205], [0.0, 0.0, -0.312], [-1.538, 2.664, -0.312], [3.076, 0.0, -0.312], [1.538, 2.664, -0.312], [1.538, 4.44, 0.312], [3.076, 1.776, 0.312], [-1.538, 4.44, 0.312], [0.0, 1.776, 0.312], [1.538, 4.44, 2.199], [3.076, 1.776, 2.199], [-1.538, 4.44, 2.199], [0.0, 1.776, 2.199], [0.0, 3.552, 2.83], [1.538, 0.888, 2.83], [3.076, 3.552, 2.83], [4.614, 0.888, 2.83], [0.006, 3.557, 4.729], [1.543, 0.879, 4.727], [3.077, 3.56, 4.742], [4.606, 0.893, 4.726], [1.537, 4.451, 5.357], [3.067, 1.783, 5.349], [-1.529, 4.433, 5.369], [0.004, 1.774, 5.315], [-0.0, 1.764, 7.167], [3.053, 1.793, 7.24], [1.53, 4.458, 7.275], [-1.515, 4.393, 7.294], [0.03, 0.007, 7.847], [1.499, 2.658, 7.862], [3.069, 0.034, 7.901], [4.624, 2.581, 7.889], [4.755, 2.322, 9.721], [0.392, 2.297, 10.06], [-1.452, 4.623, 10.305], [1.668, 5.187, 10.345], [2.85, 2.181, 10.917], [-0.08, 2.255, 12.92], [3.08, 4.139, 13.433], [3.082, 0.375, 13.46], [1.939, 2.265, 15.925], [-1.033, 3.975, 16.007], [5.125, 0.538, 16.002], [3.036, 0.5, 18.653], [-0.033, 2.255, 18.698], [3.023, 4.035, 18.656], [2.016, 2.271, 21.368], [-1.072, 4.054, 21.347], [5.079, 0.488, 21.409]]}, "structure_relaxed_in_r2scan": {"lattice_angstrom": [[6.152, 0.0, 0.0], [-3.076, 5.327, 0.0], [-1.059, 0.492, 39.387]], "species": ["Lu", "Lu", "Lu", "Lu", "Lu", "Lu", "C", "C", "C", "C", "Si", "Si", "Si", "Si", "C", "C", "C", "C", "Si", "Si", "Si", "Si", "C", "C", "C", "C", "Si", "Si", "Si", "Si", "C", "C", "C", "C", "Si", "Si", "Si", "Si", "C", "C", "C", "C", "Si", "Si", "Si", "Si", "C", "C", "C", "C", "Si", "Si", "Si", "Si", "C", "C", "C", "C", "Si", "Si", "Si", "Si", "C", "C", "C", "C", "Si", "Si", "Si", "Si", "C", "Si", "Lu", "Lu", "Lu", "Lu", "Lu", "Lu", "Lu", "Lu", "Lu", "Lu", "Lu", "Lu", "Lu", "Lu", "Lu"], "cartesian_positions_angstrom": [[1.039, 1.862, -15.201], [-1.987, 3.554, -15.188], [0.978, 5.33, -15.208], [0.001, -0.013, -12.602], [3.081, 1.756, -12.412], [0.002, 3.548, -12.082], [4.607, 2.659, -10.458], [3.078, 0.016, -10.46], [1.555, 2.661, -10.459], [-3.072, 5.331, -10.337], [-1.558, 4.456, -9.779], [0.005, 1.751, -9.778], [1.565, 4.457, -9.779], [3.08, 1.78, -9.726], [-1.528, 4.436, -7.875], [0.002, 1.787, -7.874], [1.532, 4.437, -7.875], [3.078, 1.777, -7.86], [4.622, 0.886, -7.244], [0.002, 3.553, -7.239], [3.077, 3.56, -7.245], [1.534, 0.886, -7.245], [0.001, 3.552, -5.343], [1.538, 0.888, -5.35], [3.077, 3.553, -5.349], [4.616, 0.888, -5.348], [1.538, 4.44, -4.724], [3.076, 1.777, -4.726], [-1.537, 4.44, -4.724], [0.001, 1.777, -4.724], [1.538, 4.44, -2.836], [3.076, 1.776, -2.836], [-1.538, 4.44, -2.836], [0.0, 1.776, -2.836], [0.0, 0.0, -2.205], [-1.538, 2.664, -2.205], [3.076, 0.0, -2.205], [1.538, 2.664, -2.205], [0.0, 0.0, -0.312], [-1.538, 2.664, -0.312], [3.076, 0.0, -0.312], [1.538, 2.664, -0.312], [1.538, 4.44, 0.312], [3.076, 1.776, 0.312], [-1.538, 4.44, 0.312], [0.0, 1.776, 0.312], [1.538, 4.44, 2.199], [3.076, 1.776, 2.199], [-1.538, 4.44, 2.199], [0.0, 1.776, 2.199], [0.0, 3.552, 2.83], [1.538, 0.888, 2.83], [3.076, 3.552, 2.83], [4.614, 0.888, 2.83], [-0.001, 3.544, 4.721], [1.535, 0.869, 4.722], [3.075, 3.549, 4.729], [4.6, 0.881, 4.719], [1.533, 4.435, 5.345], [3.06, 1.771, 5.344], [-1.533, 4.423, 5.365], [-0.006, 1.76, 5.322], [-0.019, 1.738, 7.175], [3.042, 1.767, 7.23], [1.534, 4.422, 7.24], [-1.521, 4.384, 7.285], [0.017, -0.03, 7.865], [1.489, 2.637, 7.862], [3.086, 0.003, 7.884], [4.602, 2.569, 7.876], [4.704, 2.361, 9.725], [0.358, 2.375, 10.094], [-1.455, 4.657, 10.222], [1.657, 5.342, 10.353], [2.797, 2.302, 11.048], [-0.038, 2.314, 13.027], [3.223, 4.256, 13.529], [3.212, 0.371, 13.547], [1.969, 2.312, 15.938], [-1.003, 4.031, 16.157], [5.158, 0.581, 16.131], [3.06, 0.564, 18.748], [0.002, 2.285, 18.832], [3.036, 4.059, 18.747], [2.041, 2.298, 21.524], [-1.06, 4.079, 21.436], [5.102, 0.506, 21.544]]}}], "run_times": ["structure search with the learned potential PET-MAD (87 atoms): 627 s on 16 vCPUs (AMD EPYC).", "r²SCAN relaxation in our DFT code (87 atoms): 215 s on 16 vCPUs (AMD EPYC).", "r²SCAN single point in our DFT code (87 atoms): 216 s on 16 vCPUs (AMD EPYC)."]}